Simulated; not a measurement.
{"property": "migration barrier, by several methods", "host": "SiC", "host_structure": "4H", "defect": "interstitial O", "charge": -2, "unpaired_electrons": 0, "definition": "The highest point of the lowest path that was found on which the guest can travel without end in at least one direction, counted from the defect's lowest form (a form is a relaxed local minimum), at a fixed charge and spin. As for diffusion in equilibrium, the path needn't pass through that form, though a guest that starts there has to get out of it first. The guest may take a host atom's site while that atom stays beside it (within 3.3 Å for the lowest form, unless the path has a lower one, and about 4.7 Å on the way, or 0.3 Å more in the larger cell). It leaves out the energy to form the defect, and any trapping at others. That path is r²SCAN's, for travel within the (0 0 1) plane. A rough first look in r²SCAN tried the charges +2, 0 and −2. This one was taken as the lowest of those over part of the gap. It needn't be the stable one at a given Fermi level.", "in_every_method": "The structures are r²SCAN's, in fixed supercells on the host's r²SCAN lattice, and the other methods' values are at those. A method shares the doubts of those that it builds on. There is no zero-point, thermal or spin–orbit term, and the two functionals have no added dispersion term. The values are for supercells with no spin polarisation, and a state with opposite moments on two parts of the defect can be lower. A charged cell has a uniform background, and no correction, which would nearly cancel in a barrier.", "check_against_measurements": "Only the two functionals were set against measurements of anything like this defect. The search can miss a lower form or path, which no later method would mend, and a measured barrier can include trapping or be along a harder direction.", "methods": [{"method": "r²SCAN", "program": "dft", "how": "Plane-wave PAW DFT, on the host's r²SCAN lattice, with the supercell fixed and all atoms free. Forms were relaxed from many starts and joined by climbing-image elastic bands, in r²SCAN at 420 eV, in 96 sites with one mean-value k-point. The search then went on from its low forms and hops in 400 sites with one mean-value k-point. In all it took 119 relaxations and 122 bands in r²SCAN. r²SCAN's barrier is from single points on the deciding structures, at 520 eV with 2×2×2 k-points. Those runs were made earlier, and aren't among the times below.", "known_error": "It missed 10 loosely measured barriers of interstitials, most in nitrides, by 0.43 eV on average (at worst 1.15 too low).", "barrier_eV": 2.98}, {"method": "HSE06", "program": "dft", "how": "r²SCAN's value, plus the change from r²SCAN to HSE06 in self-consistent single points, in 96 sites at 520 eV with one mean-value k-point.", "known_error": "With its own structures it did about as well as r²SCAN on those.", "barrier_eV": 3.1}, {"method": "RPA+ on r²SCAN's orbitals", "program": "dft", "how": "r²SCAN's value, plus the change from r²SCAN to exact exchange with random-phase correlation and a local short-range correction, evaluated once on r²SCAN's orbitals. That is for the whole cell of 96 sites at 500 eV, without the cores' correlation, at the one k-point (½, ½, 0).", "known_error": "It wasn't checked on this sort of defect, and was no nearer than r²SCAN to other guests' measured barriers. Another k-point moved its change by up to 0.24 eV in a test with a small gap, and by 0.03 or less in four others.", "doubts": ["Some of these results are doubtful; see the notes after them."], "barrier_eV": 3.15, "each_run_with_its_scf": ["11.7 minutes on 32 vCPUs, with 19 GiB", "11.9 minutes on 32 vCPUs, with 19 GiB"], "notes_on_the_results": {"doubts": ["r²SCAN's gap at that k-point is only 0.30 eV in one structure, and the RPA is unsure at small gaps.", "r²SCAN's own value at that k-point differs by 0.73 eV from that with the cell's usual sampling, so the defect's levels disperse or its state differs."]}}, {"method": "RPA+ on HSE06's orbitals", "program": "dft", "how": "HSE06's value, plus the change from HSE06 to exact exchange with random-phase correlation and a local short-range correction, evaluated once on HSE06's orbitals. That is for the whole cell of 96 sites at 500 eV, without the cores' correlation, at the one k-point (½, ½, 0).", "known_error": "It wasn't checked on this sort of defect, and was no nearer than r²SCAN to other guests' measured barriers. Other k-points moved its change by up to 0.05 eV in five hops in Si and Ge.", "doubts": ["Some of these results are doubtful; see the notes after them."], "barrier_eV": 3.16, "each_run_with_its_scf": ["13.3 minutes on 32 vCPUs, with 24 GiB", "12.3 minutes on 32 vCPUs, with 24 GiB"], "notes_on_the_results": {"doubts": ["HSE06's own value at that k-point differs by 0.71 eV from that with the cell's usual sampling, so the defect's levels disperse or its state differs."]}}, {"method": "CCSD(T) embedded in RPA+", "program": "dft", "how": "The value in RPA+ on HSE06's orbitals, plus the change when coupled cluster with singles, doubles and perturbative triples replaces it for 64 electrons on and around 1 O, 6 Si and 7 C, in the same cell and at the same k-point. It keeps about 8 to 11 virtual natural orbitals for each occupied one, with an MP2 correction for more. The rest of the crystal stays in RPA+.", "known_error": "It wasn't checked on this sort of defect, and was no nearer than r²SCAN to other guests' measured barriers. A larger region or more virtual orbitals moved it by up to 0.03 eV in five simple closed-shell hops.", "doubts": ["Some of these results are doubtful; see the notes after them."], "barrier_eV": 3.04, "each_run_with_its_scf_and_rpa": ["41.2 minutes on 32 vCPUs, with 41 GiB", "39.8 minutes on 32 vCPUs, with 43 GiB"], "notes_on_the_results": {"doubts": ["The region's orbitals weren't clearly set apart from the rest in both structures, so the two regions may not be alike."]}}], "warnings_in_those_runs": {"correlation_precision": "With these settings, the correlated method runs partly below double precision."}, "structures": {"about": "r²SCAN's places in the smaller cell, in Å, of the atoms near the change, at the minimum and then at the saddle, where like atoms are paired by nearness. The saddle needn't lie beside the minimum, so the arrows needn't show a single hop, and an atom's periodic image may be nearer to the guest than the place that is shown. A star marks CCSD(T)'s region.", "unit_cell_ang": [[3.078, 0.0, 0.0], [-1.539, 2.665, 0.0], [0.0, 0.0, 10.077]], "supercell_ang": [[0.0, 0.0, 10.077], [0.0, 10.661, 0.0], [-9.233, -5.33, 0.0]], "atoms": ["O* 0.00 0.00 0.00 → -0.99 0.28 -0.56", "Si* -1.45 -0.84 -0.62 → -1.47 -1.25 -0.48", "C* -1.63 0.94 -1.36 → -1.62 1.52 -1.59", "Si* 0.00 0.00 1.77 → -0.02 -0.01 1.86", "Si* 1.46 -0.84 -0.62 → 1.52 -0.89 -0.67", "Si* 0.00 1.68 -0.62 → -0.03 1.80 -0.68", "C* 0.00 1.89 1.32 → 0.01 1.80 1.24", "C* -1.64 -0.95 1.32 → -1.55 -1.02 1.37", "C* 1.64 -0.95 1.32 → 1.52 -0.89 1.22", "C* 0.00 -1.88 -1.36 → 0.06 -1.91 -1.28", "C* 1.63 0.94 -1.36 → 1.53 0.90 -1.31", "Si* -3.10 1.79 -0.67 → -3.14 1.89 -0.70", "Si* -1.56 0.90 -3.20 → -1.55 0.99 -3.28", "C* -3.06 -1.77 -1.27 → -3.06 -1.78 -1.27", "C -3.08 1.78 1.23 → -3.07 1.76 1.20", "Si -3.10 -0.01 1.88 → -3.06 -0.03 1.86"]}, "run_times": ["r²SCAN single point, in the DFT code, 2 runs (97 atoms): 8 to 9 s each on 16 vCPUs (AMD EPYC).", "HSE06 single point, in the DFT code, 2 runs (97 atoms): 34 to 38 s each on 16 vCPUs (AMD EPYC).", "RPA+ single point on r²SCAN's orbitals, in the DFT code, 2 runs (97 atoms): 702 to 714 s each on 32 vCPUs (AMD EPYC).", "RPA+ single point on HSE06's orbitals, in the DFT code, 2 runs (97 atoms): 738 to 798 s each on 32 vCPUs (AMD EPYC).", "CCSD(T) within RPA+ single point on HSE06's orbitals, in the DFT code, 2 runs (97 atoms): 2,389 to 2,476 s each on 32 vCPUs (AMD EPYC)."]}